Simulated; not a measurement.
{"formula": "La2CuAl7", "space_group": "P4mm", "property": "optical response and colour of a metal", "method": {"name": "r²SCAN", "program": "dft", "known_error": "In our tests on 21 metals, its reflectance near 633 nm missed the measured one by 4 percentage points in the median, but by 19 to 28 in copper, TiN and AuAl₂, and in an earlier test by 38 in VN."}, "notes": ["The spectrum is that of independent particles, without local fields or spin–orbit coupling. The free electrons' damping isn't calculated, but taken as 0.1 eV. The transitions between bands are smeared by 0.1 eV, and their lifetimes, which would smooth peaks and dips, are left out.", "A reflectance is a flat surface's at normal incidence, and the colour is that of its mirror reflection in daylight. They and ε are means over polarisations. The film is free-standing and has that mean ε, and the sunlight is AM1.5G. The sphere is far smaller than the wavelength, and a value for a range is a mean over photon energy. The dip is the lowest clear local minimum from 390 to 750 nm, and its place is only rough.", "r²SCAN misplaces the f levels of La, so the transitions from or to them are unreliable.", "The lowest plasmon is taken as the first energy at which ε₁ rises through zero with an ε₂ under 2, or under 5 if that zero is sharp. The strongest peak of energy loss can lie far higher. Over 8 eV ε₁ often grazes zero, so the plasmon can be many eV wide, and another zero could have counted. Its energy hasn't been tested against measurement."], "structure": {"cell": {"a": 4.31, "c": 10.951}, "sites": [["La", "1a", 0, 0, 0], ["La", "1b", 0.5, 0.5, 0.4979], ["Cu", "1a", 0, 0, 0.3736], ["Al", "1a", 0, 0, 0.5945], ["Al", "1b", 0.5, 0.5, 0.115], ["Al", "1b", 0.5, 0.5, 0.8816], ["Al", "2c", 0.5, 0, 0.2594], ["Al", "2c", 0.5, 0, 0.7417]], "relaxed_in": "r²SCAN", "starting_structure": "a calculated one from the Materials Project"}, "values": {"unscreened_plasma_energy_of_free_electrons_eV": 2.88, "least_unscreened_plasma_energy_over_polarisations_eV": 2.57, "polarisation_of_plasmon_and_onset": "across c", "lowest_plasmon_eV": 13.64, "interband_onset_eV": null, "reflectance_percent": {"450 nm": 59, "550 nm": 60, "633 nm": 61, "650 nm": 61}, "permittivity_at_633_nm": {"ε1": -3.0, "ε2": 29}, "dip_in_reflectance": {"wavelength_nm": 480, "reflectance_percent": 57}, "interband_ε2": {"0.5 eV": 96, "0.75 eV": 51, "1 eV": 50, "1.25 eV": 40, "1.5 eV": 31, "2 eV": 28, "3 eV": 19, "5 eV": 7.5}, "plasmonic_quality_−ε1/ε2_at_633_nm": 0.11, "colour_CIELAB": {"L*": 82, "a*": 1, "b*": 1, "C*": 1}, "sunlight_absorbed_by_an_opaque_piece_percent": 37, "daylight_through_a_10_nm_film_percent": 17, "width_of_hyperbolic_range_eV": 0.0, "absorption_of_a_small_sphere_in_water_um2_per_um3": {"400 to 700 nm": 11, "700 to 1350 nm": 4.0}, "mean_interband_ε2_from_800_to_2500_nm": 49}, "ground_state": {"method": "r²SCAN", "program": "dft", "energy_above_hull_meV_per_atom": 0, "magnetic_order": "none"}, "notes_on_the_results": {"notes": ["The free electrons' plasma energy is 2.88 eV (3.0 across c and 2.6 along c). The plasmon is given for light polarised across c, where the crystal conducts best. With the transitions between bands, the lowest plasmon lies at 13.64 eV, where that polarisation's ε₁ rises through zero and ε₂, with the free electrons' part, is 0.22.", "For light polarised across c, the ε₂ of the transitions between bands is already over 1 at 0.3 eV, the lowest energy that is looked at, so no onset is given. A clear window, in which it stays under 1 just above the plasmon, is looked for only where the plasmon lies under 5 eV.", "At 633 nm, depending on the polarisation, it reflects 62% across c and 59% along c, a contrast of 3 points.", "The absorption of a small sphere of it in water has no strong, clear peak between 0.5 and 5 eV, but rises to 66 μm² per μm³ by 5 eV. The sphere's plasmon needs ε₁ near −3.5 and a small ε₂.", "From 0.3 eV, the lowest energy that is looked at, to 1.13 eV, ε₁ is negative for one polarisation and positive for another, and that is the widest of several such stretches. But to count as hyperbolic it has to be larger in size than ε₂ in both, and no such range is 0.05 eV wide. Within that stretch it comes nearest at 0.72 eV, where ε is −14 + 57i across c and 11 + 50i along c."]}, "run_times": {"this_property": ["r²SCAN single point with independent-particle optics (10 atoms, 294 k-points, 83 empty bands): 22 min on 4 vCPUs (AMD EPYC)."]}}